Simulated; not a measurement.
{"formula": "Ba4WN4Cl2", "space_group": "P2_1/m", "property": "surface energy and band edges", "of": {"face": "(0 0 1)", "termination": "Ba, with Cl at 0.16 Å beneath it as cut"}, "method": {"name": "r²SCAN+rVV10 on a slab, with HSE06 for the band edges that are marked so", "program": "dft", "known_error": "In our tests on ten faces, ionisation energies were on average 0.4 eV off in HSE06 and 0.8 in r²SCAN, and up to 1.1 and 1.7 too low (MgO), and seven faces' affinities 0.3 and 0.4 eV off on average, and up to 0.9 and 1.2; the surface energy is untested."}, "notes": ["The cut breaks 7.7 Ba–Cl (3.15 to 3.26 Å) bonds per nm², for the two new faces together.", "The slab is bare and stoichiometric. A learned potential (PET-OMat) chose its cut and starting positions, from which r²SCAN+rVV10 relaxed it, with its middle held. A reconstruction may have been missed.", "The values leave out spin–orbit coupling.", "The remaining notes are on the crystal's structure and ground state.", "The gap in r²SCAN+rVV10 is typically 20 to 30% too narrow, by our tests."], "structure": {"cell": {"a": 8.435, "b": 6.151, "c": 10.679, "beta": 100.16}, "sites": [["Ba", "2e", -0.0021, 0.25, 0.3682], ["Ba", "2e", 0.2891, 0.25, 0.7105], ["Ba", "2e", 0.4411, 0.25, 0.3798], ["Ba", "2e", 0.8126, 0.25, 0.913], ["W", "2e", 0.7759, 0.25, 0.6007], ["N", "2e", 0.6109, 0.25, 0.6966], ["N", "2e", 0.9674, 0.25, 0.7171], ["N", "4f", 0.2398, 0.5026, 0.5028], ["Cl", "2e", 0.1614, 0.25, 0.1026], ["Cl", "2e", 0.6584, 0.25, 0.1613]], "relaxed_in": "r²SCAN+rVV10", "starting_structure": "a calculated one from the Materials Project", "slab": {"atoms": 44, "thickness_A": 21.0, "surface_cell": {"a": 6.15, "b": 8.44, "gamma": 90.0}}}, "values": {"surface_energy_J_per_m2": 0.3, "ionisation_energy_eV": 2.99, "electron_affinity_eV": 0.35, "ionisation_energy_hse06_eV": 3.36, "electron_affinity_hse06_eV": 0.05, "tensile_surface_stress_averaged_over_directions_N_per_m": 0.3, "outer_atoms_move_out_from_slab_middle_A": {"Ba": -0.07}}, "ground_state": {"method": "r²SCAN+rVV10", "program": "dft", "energy_above_hull_meV_per_atom": 0, "magnetic_order": "none"}, "run_times": {"this_property": ["The learned potential PET-OMat, first guess at the structure, which DFT may not use (22 atoms): 9 s on 4 vCPUs (AMD EPYC).", "The learned potential PET-OMat, screening and relaxations of candidate slabs, 3 runs (at most 128 atoms): from 98 s (1 face) to 10 min (14 faces) on 16 vCPUs (AMD EPYC), summing to 14 min.", "r²SCAN+rVV10 relaxation in a fixed cell, 9 runs (6 k-points, cell with vacuum): from 21 s (22 atoms, 6 steps) to 50 s (44 atoms, 7 steps) on 16 vCPUs, summing to 5.7 min.", "r²SCAN+rVV10 single point, 13 runs: from 10 s (22 atoms, 12 k-points, cell with vacuum) to 48 s (66 atoms, 8 k-points, cell with vacuum) on 16 vCPUs, summing to 4.8 min.", "r²SCAN+rVV10 single point, 3 runs: from 18 s (22 atoms, 4 k-points, cell with vacuum) to 45 s (44 atoms, 2 k-points, cell with vacuum) on 4 vCPUs, summing to 82 s.", "r²SCAN+rVV10 single point with band energies, 4 runs (cell with vacuum): from 40 s (44 atoms, 12 k-points, bands at 16 k-points) to 86 s (66 atoms, 8 k-points, bands at 14 k-points) on 16 vCPUs (AMD EPYC), summing to 4.4 min.", "r²SCAN+rVV10 single point with band energies, 2 runs (22 atoms, 18 k-points, bands at 1 k-point): 18 to 19 s each on 4 vCPUs (AMD EPYC).", "HSE06 single point with band energies (22 atoms, 18 k-points, bands at 1 k-point): 18 s on 16 vCPUs (AMD EPYC).", "HSE06 single point, 4 runs (cell with vacuum): from 34 s (22 atoms, 4 k-points) to 68 s (44 atoms, 4 k-points) on 16 vCPUs (AMD EPYC), summing to 3.3 min.", "Together these used 8.9 vCPU-hours.", "These runs were for 5 cuts of its faces together."]}}